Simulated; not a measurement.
{"formula": "MgZnO2", "space_group": "P3m1", "property": "orbital make-up of the electronic states", "method": {"name": "r²SCAN, with Löwdin's projections of the states", "program": "our DFT code", "known_error": "In our tests on 61 crystals, our DFT code and VASP agreed within 0.05 eV on a centre and 1 point on a share nine times in ten, but another choice of orbitals often changes a share by 10 to 60% of itself, and typically moves a centre by 0.1 eV, or by 0.3 for an early metal's d and 0.7 for a metal's p."}, "notes": ["Our DFT code projects the states on free atoms' orbitals, made orthogonal by Löwdin's method, and our own script averages over energy, so counts and shares are approximate.", "A shell's centre is the mean energy of the middle 80% of its filled states, over all its element's atoms, and its marks are the means around their 10% and 90% points. Its count includes its share of the bonds, so a formally empty shell has one too.", "What a shell has below the lowest energy that is counted, as in the 2s bands of N, O and F, is left out, so its count can be short.", "In our tests against measurement (in arXiv:1505.05245 and arXiv:2007.11150), r²SCAN put the d states of Zn and Cd 1.6 to 3.2 eV too high.", "Energies are from the valence-band top, and states are counted down to −12 eV, or −17 for Zn 3d. A shell may have gaps between its marks, so its centre is a mean and needn't be a level. Weight in a distant band can pull a mark far out, and the centre too.", "The shares of the highest filled and the lowest empty state are means over any states that are degenerate with them. Those within 0.3 eV can differ, since a flatter band nearby can outweigh that state.", "The remaining notes are on the crystal's structure and ground state.", "The gap of an oxide of Zn, Cd, In or tetravalent Sn in r²SCAN is often half the real one."], "caution": "Some of these results are doubtful; see the notes after them.", "structure": {"cell": {"a": 3.261, "c": 5.128}, "sites": [["Mg", "1a", 0, 0, 0], ["Zn", "1b", "1/3", "2/3", 0.4939], ["O", "1a", 0, 0, 0.6131], ["O", "1b", "1/3", "2/3", 0.1078]], "relaxed_in": "r²SCAN", "starting_structure": "a calculated one from the Materials Project"}, "values": {"filled_shells": {"Zn 3d": {"electrons_per_atom": 9.9, "centre_eV": -4.3, "lower_mark_eV": -5.3, "upper_mark_eV": -1.8}, "O 2p": {"electrons_per_atom": 5.5, "centre_eV": -2.41, "lower_mark_eV": -5.0, "upper_mark_eV": -0.7}}, "shares_within_0.3_eV_of_the_valence_band_top_percent": {"O 2p": 75, "Zn 3d": 23, "the rest": 2}, "shares_within_0.3_eV_of_the_conduction_band_bottom_percent": {"O 2p": 6, "the rest": 93}, "shares_of_the_highest_filled_state_percent": {"O 2p": 76, "Zn 3d": 23, "the rest": 1}, "shares_of_the_lowest_empty_state_percent": {"O 2p": 2, "the rest": 98}}, "ground_state": {"method": "r²SCAN", "program": "our DFT code", "energy_above_hull_meV_per_atom": 53, "magnetic_order": "none"}, "notes_on_the_results": {"notes": ["The rest of the states lies in shells that aren't named, such as most elements' outer s, or in no orbital, as between the atoms. At the conduction-band bottom it is so large that the named shells are a poor description. Most metals' empty p shells aren't projected on, so their neighbours' counts and shares take in part of that weight."]}, "run_times": {"this_property": ["Our DFT code, r²SCAN single point with density of states (4 atoms, 405 k-points, 4,400-point k-mesh for the density of states): 16 s on 4 vCPUs (AMD EPYC)."]}}